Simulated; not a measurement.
{"formula": "V6FeIn", "space_group": "Pm-3", "property": "Bader charges", "method": {"name": "r²SCAN, with Bader's analysis of the density", "program": "our DFT code", "known_error": "In our tests on over 100 crystals, our DFT code's and VASP's mean charges of an element differed by 0.01 e in the median, and by about 0.3 e at most, in perchlorates, where our DFT code's match a calculation with all the electrons."}, "notes": ["A Bader charge is not an oxidation state: in a salt it's usually smaller, and in an alloy it also counts how the atoms share the space.", "Our own script averages the atoms' charges, and gives any maximum of the density on a bond between two like atoms of a non-metal or metalloid to those atoms.", "Electrons between the atoms, as in an electride, count as an atom's unless the density has a maximum there.", "The remaining notes are on the crystal's structure and ground state.", "r²SCAN puts the magnetic metals Cr, Fe and Co too low in energy beside many of their compounds, so one that has been made can seem unstable, most of all where that element is among its competing phases.", "r²SCAN can give a metal moments that are too large, or that the real one lacks, and can choose the wrong order."], "structure": {"cell": {"a": 4.808}, "sites": [["V", "6f", 0.2345, 0, 0.5], ["Fe", "1a", 0, 0, 0], ["In", "1b", 0.5, 0.5, 0.5]], "relaxed_in": "r²SCAN", "starting_structure": "a guess, made by putting other elements into a known structure and scaling its cell"}, "values": {"mean_charges_e": {"V": 0.39, "Fe": -1.2, "In": -1.13}, "mean_basin_volumes_Å3": {"V": 12.4, "Fe": 16.6, "In": 20.0}}, "ground_state": {"method": "r²SCAN", "program": "our DFT code", "energy_above_hull_meV_per_atom": 109, "magnetic_order": "ferrimagnetic"}, "run_times": {"this_property": ["Our DFT code, r²SCAN single point with Bader charges (8 atoms, 864 k-points, spin-polarised): 58 s on 4 vCPUs (AMD EPYC)."]}}